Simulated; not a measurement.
{"step": "H2* + I* → HI* + H*", "face": "Cu(111)", "about": "Part of a network of reactions for the thermal atomic layer deposition of Cu on itself. The slab was cut from the crystal at rev-vdW-DF2's lattice (a = 3.608 Å), and is 6.2 Å thick, with its lowest 50% of atoms held. In rev-vdW-DF2's tests of this slab with Cl, CO and an adatom, a finer k-mesh than the energies' moved an energy of adsorption by up to 0.02 eV (1.4%), a wider cell (where the site was the same) by 0.03 eV (2.2%), and more held layers by 0.04 eV (3.0%), where the percentages are of those energies' mean size.", "method": "Plane-wave PAW DFT in our DFT code. rev-vdW-DF2 made the structures and vibrations, from starts that learned potentials proposed, and r²SCAN+rVV10, optB88-vdW and RPBE are single points on those structures. optB88-vdW is close kin to rev-vdW-DF2, so their agreement shows little, and RPBE has no dispersion, so it binds large fragments too weakly. A star marks what is adsorbed. Each fragment is alone in its cell on a clean face, where a film that grows is crowded and rough. Energies are electronic, with no zero-point energy unless they say so. The slab is Cu64, with its lowest 32 atoms held, in a cell of 0.90 nm² by 22.5 Å, with a dipole correction. Its k-mesh is 2×2 shifted for structures and 4×4 shifted for energies, which are extrapolated from a Gaussian smearing of 0.2 eV. Each energy had a search for lower electronic states. rev-vdW-DF2's also tested for a magnet, and the other methods have spin only where it found one. Wavenumbers are with the slab held still, so by the reduced mass the stretch of a bond to one of its atoms is too low, by up to about half where that atom is much the lighter. Reactants and products are each at their lowest found, and apart, from runs that aren't among those timed here. For a metal complex that any cycle doses, a whole silane, H2, O2, O3 and N2O, that is only among the forms in which it lands from the gas. Atoms count as bonded within 1.22 times the sum of their covalent radii plus 0.1 Å, and hollows of different stacking aren't told apart.", "search": "The learned potential PET-MAD began 36 scans and 80 guesses with the bonds half made, and refined the lowest. DFT tried 1 of the lowest paths, and a lower one may exist. Moves between sites and conformers are taken to be faster than the step. One calculator jumped between all these structures, which is the likely cause of any warning on its trajectory's energy.", "known_errors": ["Against 15 barriers of small molecules on Ru, Rh, Ir and NiAl, derived from measurements (three are those of functionals that match molecular beams, one of them RPBE), the mean absolute error was 0.41 eV (46% of the mean size) in rev-vdW-DF2, 0.50 (55%) in r²SCAN+rVV10, 0.35 (39%) in optB88-vdW and 0.16 (18%) in RPBE. On average rev-vdW-DF2 put the 7 from the gas 0.56 eV (77%) too low, the 5 splittings on the surface 0.29 eV (31%) too low and the 3 recombinations 0.28 eV (22%) too high. In rev-vdW-DF2, 29 differences between them of over 0.2 eV (0.87 on average) were 58% off, and 86% had the right sign. So rev-vdW-DF2 missed our pass mark (0.2 eV and 25%, with differences under 50% off and 85% right in sign). RPBE met it. Trends between faces are barely tested. No measured case had a halogen, a precursor or a large ligand, or was on Mo or a silicide.", "A random 162 steps were searched again on PET-MAD alone, about three times as hard and from another seed. In rev-vdW-DF2 its top was over 0.1 eV lower (about 14% of a typical barrier) in 24, and that much higher in 11. Only 10 of the lower ones were converged saddles that lead to the products, and those were at most 0.5 eV lower.", "As a test of the program alone, VASP made r²SCAN+rVV10 single points on the same structures for 1099 steps of smaller fragments without spin. Its barriers differed from our DFT code's by a mean 0.004 eV (0.6% of their mean size), and by at most 0.03."], "outcome": "On the lowest proposed path DFT couldn't converge this step's saddle, so the barrier is only an estimate, which may be too high or too low. The top is no stationary point: DFT relaxed it with its reacting coordinates held where PET-MAD's path was highest, and with springs on any other bond within the adsorbate that was about to part. ", "reaction_energy_eV": {"rev-vdW-DF2": 1.22, "r²SCAN+rVV10": 1.26, "optB88-vdW": 1.27, "RPBE": 1.25, "range": "0.05 eV, 4% of their mean size (0.05 eV without RPBE)", "signs": "agree"}, "in_rev-vdW-DF2": {"apart": {"H2*": "no bond to the slab", "I*": "I to 3 Cu", "H*": "H to 3 Cu", "HI*": "I to 1 Cu"}, "at_the_top": {"bonds_to_the_slab_Å": {"H2–Cu(s)": [1.74, 1.76, 1.76], "I3–Cu(s)": [2.96]}, "own_bonds_Å": {"H1–I3": 1.61}, "bader_charge_e": -0.2, "bader_charges_e": {"H1": -0.04, "H2": -0.28, "I3": 0.12}, "work_function_eV": {"clean": 5.02, "with_it": 4.52}, "d_band_centre_of_the_bonded_atoms_when_clean_eV": -2.44, "largest_move_of_a_slab_atom_Å": 0.06, "wavenumbers_cm-1": "316i 278i 14 28 39 753 803 1027 2195", "structure_Å": "H1 0.00 0.00 2.49; H2 1.40 1.16 1.00; I3 -1.03 -1.16 2.94; Cu(s) 0.16 0.45 0.02; Cu(s) 2.69 0.44 0.05; Cu(s) 1.42 2.64 0.05; Cu(s) -1.13 -1.78 0.05"}}, "run_times": ["a search for a fragment's poses with the learned potential PET-MAD (66 atoms): 184 s on 16 vCPUs (AMD EPYC).", "a search for a step's saddles with the learned potential PET-MAD (67 atoms): 1,228 s on 16 vCPUs (AMD EPYC).", "rev-vdW-DF2 search for a saddle and its ends in our DFT code, with the learned potential PET-MAD choosing the steps (67 atoms): 373 s on 16 vCPUs (AMD EPYC).", "rev-vdW-DF2 relaxation of a slab in our DFT code (64 atoms): 33 s on 16 vCPUs (AMD EPYC).", "rev-vdW-DF2 single point on a slab in our DFT code, with a search for lower electronic states, 3 runs (64 to 67 atoms): 61 to 339 s each on 16 vCPUs (AMD EPYC, Intel Xeon).", "r²SCAN+rVV10 single point on a slab in our DFT code, with a search for lower electronic states, 2 runs (64 to 67 atoms): 156 to 187 s each on 16 vCPUs (AMD EPYC).", "optB88-vdW single point on a slab in our DFT code, with a search for lower electronic states, 2 runs (64 to 67 atoms): 51 to 120 s each on 16 vCPUs (AMD EPYC, Intel Xeon).", "RPBE single point on a slab in our DFT code, with a search for lower electronic states, 2 runs (64 to 67 atoms): 42 to 86 s each on 16 vCPUs (AMD EPYC, Intel Xeon).", "rev-vdW-DF2 force constants of an adsorbate by finite differences in our DFT code (67 atoms): 225 s on 16 vCPUs (AMD EPYC)."]}